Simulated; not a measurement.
{"formula": "DyMnSi", "space_group": "Pnma", "property": "altermagnetism and spin splitting", "method": {"name": "r²SCAN", "program": "our DFT code", "known_error": "Its classing of a given order agreed with a second analysis for all 137 antiferromagnets in our tests, so it is as sure as the calculated order and structure."}, "notes": ["In the calculated order, spins are opposed in all of the Mn–Mn pairs at 3.06 Å and in none at 4.12 Å. The real crystal's pattern can be another.", "The class leaves out the moments of the 4f electrons that are held in the core, and so holds only while those have no order of their own.", "The remaining notes are on the crystal's structure and ground state.", "A real form can lie above another if it is made at high pressure or temperature. DFT can also misrank two forms, as r²SCAN puts rutile above anatase, and hcp Co above bcc.", "Dy is calculated as trivalent, with its 4f electrons held in the core, so their moment and levels are left out. Its PAW file is pslibrary's, regenerated with an added f projector that was set by agreement with VASP.", "A non-collinear magnetic order, of which none was calculated, may be lower.", "r²SCAN can give a metal moments that are too large, or that the real one lacks, and can choose the wrong order.", "r²SCAN's large moments on Mn made several metals' volumes over 5% too large in our tests."], "caution": "The crystal's structure or ground state is in some doubt; see the notes after the results.", "values": {"is_altermagnet_without_4f_moments": false, "largest_spin_moment_within_a_sphere_without_4f_moments_μB": 3.62, "best_other_order_less_best_altermagnet_meV_per_magnetic_atom": -36}, "structure": {"cell": {"a": 6.964, "b": 4.121, "c": 7.931}, "sites": [["Dy", "4c", 0.0171, 0.25, 0.1844], ["Mn", "4c", 0.1456, 0.25, 0.5626], ["Si", "4c", 0.2796, 0.25, 0.8865]], "relaxed_in": "r²SCAN", "starting_structure": "a calculated one from the Materials Project"}, "ground_state": {"method": "r²SCAN", "program": "our DFT code", "energy_above_hull_meV_per_atom": 7, "magnetic_order_without_4f_moments": "antiferromagnetic"}, "notes_on_the_results": {"notes": ["It isn't an altermagnet, since an inversion takes one spin's atoms to the other's, which makes the two spins' bands the same at every k-point. Of the orders that were searched, the best altermagnet lies 36 meV per Mn higher. That compares the best order of each sort on the structure and k-points of the search's rougher runs, and so leaves out what each gains by relaxing.", "The remaining notes are on the crystal's structure and ground state.", "The crystal lies 7 meV per atom above another structure of this formula, one built by analogy with a form of YMnSi, in space group P4/nmm."]}}